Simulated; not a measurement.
{"formula": "Na3InP2", "space_group": "P2_1/c", "property": "Bader charges", "method": {"name": "r²SCAN, with Bader's analysis of the density", "program": "our DFT code", "known_error": "In our tests on over 100 crystals, our DFT code's and VASP's mean charges of an element differed by 0.01 e in the median, and by about 0.3 e at most, in perchlorates, where our DFT code's match a calculation with all the electrons."}, "notes": ["Sites are numbered by element in the order of the structure's list, and are given only where an element's atoms differ by 0.05 e or more.", "A Bader charge is not an oxidation state: in a salt it's usually smaller, and in an alloy it also counts how the atoms share the space.", "Our own script averages the atoms' charges, and gives any maximum of the density on a bond between two like atoms of a non-metal or metalloid to those atoms.", "The remaining notes are on the crystal's structure and ground state.", "The gap in r²SCAN is typically 20 to 30% too narrow, by our tests."], "caution": "The crystal's structure or ground state is in some doubt; see the notes after the results.", "structure": {"cell": {"a": 9.396, "b": 7.333, "c": 15.302, "beta": 92.58}, "sites": [["Na", "4e", 0.0603, 0.0105, 0.3953], ["Na", "4e", 0.1172, 0.1531, 0.0456], ["Na", "4e", 0.1793, 0.5054, 0.3626], ["Na", "4e", 0.3125, 0.0327, 0.6499], ["Na", "4e", 0.3751, 0.1525, 0.296], ["Na", "4e", 0.4347, 0.5229, 0.6056], ["In", "4e", 0.1361, 0.6536, 0.7097], ["In", "4e", 0.3737, 0.6413, 0.9585], ["P", "4e", 0.0926, 0.2069, 0.2255], ["P", "4e", 0.1526, 0.737, 0.5416], ["P", "4e", 0.3746, 0.7395, 0.7935], ["P", "4e", 0.3739, 0.2179, 0.4765]], "relaxed_in": "r²SCAN", "starting_structure": "a measured one from the Crystallography Open Database"}, "values": {"mean_charges_e": {"Na": 0.82, "In": 0.72, "P": -1.59}, "charges_of_unlike_sites_e": {"P1": -1.58, "P2": -1.61, "P3": -1.56, "P4": -1.6}, "mean_basin_volumes_Å3": {"Na": 10.0, "In": 22.3, "P": 39.7}}, "ground_state": {"method": "r²SCAN", "program": "our DFT code", "energy_above_hull_meV_per_atom": 0, "magnetic_order": "none"}, "notes_on_the_results": {"notes": ["The remaining notes are on the crystal's structure and ground state.", "Learned potentials relaxed some other structures of this formula and put them higher, and DFT didn't calculate them, so one may still be lower."]}, "run_times": {"this_property": ["Our DFT code, r²SCAN single point with Bader charges (48 atoms, 50 k-points): 41 s on 16 vCPUs (Intel Xeon)."]}}